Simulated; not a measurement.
{"formula": "Pt6Cu5Sn", "space_group": "Immm", "property": "electric field gradients and quadrupole couplings", "method": {"name": "r²SCAN", "program": "dft", "known_error": "These runs use's own PAW data, which differ from the ground state's."}, "notes": ["The gradients are for atoms at rest. Vzz is the tensor's principal value of largest size. A coupling is the size of eQVzz/h, for the isotope's tabulated quadrupole moment Q (Stone, IAEA, INDC(NDS)-0833, 2021). A site's number counts its element's sites in the structure's order.", "Spin–orbit coupling is left out, which can move the gradients at and beside Pt and Sn. In our tests it moved some heavy elements' by next to nothing, and Bi's in Bi₂Se₃ by over half."], "structure": {"cell": {"a": 3.988, "b": 7.106, "c": 11.943}, "sites": [["Pt", "4g", 0, 0.2384, 0], ["Pt", "8l", 0, 0.2544, 0.3314], ["Cu", "2b", 0, 0.5, 0.5], ["Cu", "4i", 0, 0, 0.1698], ["Cu", "4j", 0.5, 0, 0.3288], ["Sn", "2c", 0.5, 0.5, 0]], "relaxed_in": "r²SCAN", "starting_structure": "a calculated one from the Alexandria database"}, "values": {"sites": {"Pt1": {"Vzz_1e21_V_per_m2": 12.9, "asymmetry": 0.72, "Vzz_axis": "along b"}, "Pt2": {"Vzz_1e21_V_per_m2": 10.2, "asymmetry": 0.45, "Vzz_axis": "at 34° to its shortest bond (to Cu)"}, "Cu1": {"Vzz_1e21_V_per_m2": null}, "Cu2": {"Vzz_1e21_V_per_m2": null}, "Cu3": {"Vzz_1e21_V_per_m2": -1.84, "asymmetry": 0.57, "isotope": "63Cu", "quadrupole_coupling_size_MHz": 9.8, "highest_NQR_line_MHz": 5.16}, "Sn": {"Vzz_1e21_V_per_m2": -6.38, "asymmetry": 0.54}}}, "ground_state": {"method": "r²SCAN", "program": "dft", "energy_above_hull_meV_per_atom": 1, "magnetic_order": "none"}, "notes_on_the_results": {"notes": ["In 10²¹ V/m², Vzz comes out as −0.51 (asymmetry 0.50) at Cu1 and −0.11 (asymmetry 0.26) at Cu2. That isn't given as a value, since it changes much with the k-points.", "By Löwdin's projections in the DFT code, Pt1's d orbitals hold 9.17 electrons, and dxy + dx²−y² − (dxz + dyz)/2 − dz² is −0.06, with z along the axis of Vzz; Pt2's d orbitals hold 9.17 electrons, and dxy + dx²−y² − (dxz + dyz)/2 − dz² is −0.07, with z along the axis of Vzz. These counts move charge from anions to cations, so they compare only between sites with like neighbours, and to about 0.03 electron. A positive imbalance makes Vzz more positive, but uneven p orbitals, which aren't counted, often outweigh it.", "The gradient at Pt1 and Pt2 is what is left of large parts that cancel.", "At Cu3 and Sn, a coarser mesh of k-points may change the gradient by up to a quarter, or by 0.04 × 10²¹ V/m² where it is small.", "We haven't compared a gradient at Pt1 and Pt2 with measurement, so the known error doesn't cover it."]}, "run_times": {"this_property": ["r²SCAN single point with electric field gradients (12 atoms, 1,152 k-points): 1.7 min on 4 vCPUs (Intel Xeon).", "r²SCAN single point with electric field gradients on a coarser k-mesh as a check (12 atoms, 540 k-points): 49 s on 4 vCPUs (Intel Xeon).", "r²SCAN single point (12 atoms, 540 k-points): 15 s on 16 vCPUs (AMD EPYC).", "Together these used 14 vCPU-minutes."]}}